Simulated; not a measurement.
{"title": "H* → H(g), at a surface In atom on InSb(110)", "sort": "desorption of a radical", "process": "epitaxy on InSb from the vapour, or its doping, pretreatment or contamination", "equation": "H* → H(g)", "surface": "InSb(110): unreconstructed, and the face of cleavage rather than the usual one of growth. It is clean but for the reacting site. The site is two bonded surface atoms (In and Sb), of which the first bears H and the second nothing. The step takes place at the first of those two atoms. In the equation, * marks a group on the surface.", "series": [{"series": "desorption of a radical, as the crystal changes (reaction: H* → H(g); face: (110); cover of the other sites: none; other atom's group: nothing)", "what_changes": "the crystal", "here": "InSb, at a surface In atom"}, {"series": "desorption of a radical, as the reaction changes (crystal: InSb; face: (110); cover of the other sites: none; other atom's group: nothing; at a surface In atom)", "what_changes": "the reaction", "here": "H* → H(g)"}], "method": {"slab": "The slab has 5 atomic layers, and was built at the bulk's r²SCAN+rVV10 lattice constants. Its lowest layer is held, as is the underside's ending of H. The top's reconstruction and cover were chosen, and weren't tested against others. For this record DFT relaxed all but the 24 held atoms of the slab's 73 (In₃₀Sb₃₀H₁₃), in a periodic cell of 13.83 by 13.04 Å at 90° (1.80 nm²) that is 25 Å high.", "dft": "Plane-wave PAW DFT in our DFT code, with a cutoff of 510 eV (around which the plane waves fade out), a 2×2 mesh of k-points shifted from Γ by 0.5 and 0.5 of a step, Gaussian smearing of 0.02 eV and a dipole correction. Each gas is one molecule in a box, at the same cutoff. Structures were converged on r²SCAN+rVV10's own forces, to 0.03 eV/Å unless a doubt says otherwise, by our optimiser, in which a learned potential only chooses the next point. Each energy is then a single point with a search for lower electronic states, magnetic ones included. The values in HSE06-D3(BJ), rev-vdW-DF2, RPBE and ωB97M-V are such single points on r²SCAN+rVV10's structures, and not those methods' own minima or saddles. RPBE has no dispersion term, so can put a state that dispersion binds, as it does a large adsorbed molecule, far too high.", "search": "Where a state's sites or forms were searched, that was done with the potential PET-MAD (PET-MAD-S 1.6, learned from r²SCAN without spin), with D3(BJ) added. DFT relaxed the lowest few, and its lowest is given, passing over any that were seen to have split or swapped atoms. A lower form may exist."}, "known_errors": ["Too few measurements were found to check this sort of step. Against the measured barrier to methyl's desorption from GaAs(001), whose face and coverage needn't be ours, r²SCAN+rVV10 was 0.37 eV too low (19% of its size). On the same structures the error was 0.26 eV (13%) in HSE06-D3(BJ), 0.36 eV (18%) in rev-vdW-DF2, 0.74 eV (38%) in RPBE.", "On our structures, mostly of non-metals, VASP's single points repeated 133 of r²SCAN+rVV10's barriers to 0.008 eV on average (1% of their mean size), and 159 reaction energies to 0.012 eV (1%). A finer k-mesh moved such values by under 0.01 eV on average (under 1%), and by 0.17 eV at most.", "Energies are electronic ones, extrapolated to no smearing, with no zero-point, thermal or entropy terms and no spin–orbit coupling. They hold for this slab and coverage, and the slab's size wasn't varied for this case."], "values": [{"quantity": "desorption energy", "definition": "The energy that it takes to break the In–H bond and carry the radical to the gas, with the surface relaxed before and after. No path between the two was calculated.", "eV": {"r²SCAN+rVV10": 1.54, "HSE06-D3(BJ)": 1.43, "rev-vdW-DF2": 1.58, "RPBE": 1.37}, "agreement": "The slab's 3 methods with dispersion agree on the sign, and span 0.15 eV, or 10% of r²SCAN+rVV10's value. RPBE, without dispersion, has the same sign as r²SCAN+rVV10."}], "states": {"about": "All of these are r²SCAN+rVV10's, unless a key names another method. An atom's number is its place in the cell, and a bonded neighbour is any atom within about 1.3 times the sum of the covalent radii, which at a saddle can be a mere contact. Atoms' moments are Hirshfeld's. A slab's gap and edges are those of the whole thin slab at its k-points, surface states and underside included, so they aren't the material's own. Those points omit Γ, so they can overstate even the slab's gap, and serve only to compare states. The dipole is the whole cell's, and is positive where its positive end is on top.", "each": [{"state": "the surface before", "formula": "In₃₀Sb₃₀H₁₃", "forms_relaxed_by_dft": 2, "bonded_neighbours_Å": {"In8": "H73 1.74, Sb4 2.81, Sb20 2.84, Sb5 2.94", "H73": "In8 1.74"}, "bader_charges_e": {"In8": 0.67, "H73": -0.34}, "moments_muB": {"cell": 1.0, "Sb5": 0.65}, "gap_eV": {"r²SCAN+rVV10": 0.55, "HSE06-D3(BJ)": 0.84}, "band_edges_from_the_vacuum_eV": {"r²SCAN+rVV10": {"highest_filled": -5.07, "lowest_empty": -4.52}, "HSE06-D3(BJ)": {"highest_filled": -5.19, "lowest_empty": -4.35}}, "dipole_e_Å": 0.19, "positions_Å": "Sb4 2.28 4.53 16.97; Sb5 6.80 4.98 16.48; In8 4.29 6.49 16.75; Sb20 4.61 7.98 14.35; H73 4.53 7.54 18.11"}, {"state": "the surface after", "formula": "In₃₀Sb₃₀H₁₂", "forms_relaxed_by_dft": 2, "bonded_neighbours_Å": {"In8": "Sb20 2.80, Sb5 2.81, Sb4 2.81"}, "bader_charges_e": {"In8": 0.47}, "gap_eV": {"r²SCAN+rVV10": 1.45, "HSE06-D3(BJ)": 1.76}, "band_edges_from_the_vacuum_eV": {"r²SCAN+rVV10": {"highest_filled": -5.04, "lowest_empty": -3.59}, "HSE06-D3(BJ)": {"highest_filled": -5.16, "lowest_empty": -3.4}}, "dipole_e_Å": 0.25, "positions_Å": "Sb4 2.31 4.54 16.92; Sb5 6.92 4.54 16.92; In8 4.62 5.92 16.10; Sb20 4.61 8.07 14.31"}, {"state": "H in the gas", "formula": "H", "bonded_neighbours_Å": {"H1": "none"}, "bader_charges_e": {"H1": 0.0}, "moments_muB": {"molecule": 1.0, "H1": 1.0}}]}, "run_times": ["relaxations with the learned potential PET-MAD and D3(BJ), 2 runs (72 to 73 atoms): 26 to 32 s each on 8 vCPUs (AMD EPYC).", "r²SCAN+rVV10 relaxation in our DFT code, with the learned potential PET-MAD choosing the steps, 4 runs (72 to 73 atoms): 187 to 531 s each on 16 vCPUs (AMD EPYC, Intel Xeon).", "r²SCAN+rVV10 single point in our DFT code, with a search for lower electronic states, 4 runs (72 to 73 atoms): 147 to 399 s each on 16 vCPUs (AMD EPYC, AMD EPYC 9755, Intel Xeon).", "rev-vdW-DF2 single point in our DFT code, with a search for lower electronic states, 2 runs (72 to 73 atoms): 103 to 162 s each on 16 vCPUs (AMD EPYC, Intel Xeon).", "RPBE single point in our DFT code, with a search for lower electronic states, 2 runs (72 to 73 atoms): 81 to 127 s each on 16 vCPUs (AMD EPYC, Intel Xeon 6975P-C).", "HSE06-D3(BJ) single point in our DFT code, with a search for lower electronic states, 2 runs (72 to 73 atoms): 24 to 26 s each on one H100.", "ωB97M-V single point in our DFT code, with a search for lower electronic states (72 atoms): 75 s on one H100.", "r²SCAN+rVV10 relaxation of a molecule in our DFT code, with the learned potential PET-MAD choosing the steps (1 atoms): 35 s on 8 vCPUs (AMD EPYC).", "r²SCAN+rVV10 single point of a molecule in our DFT code, with a search for lower electronic states (1 atoms): 34 s on 8 vCPUs (AMD EPYC).", "rev-vdW-DF2 single point of a molecule in our DFT code, with a search for lower electronic states (1 atoms): 10 s on 8 vCPUs (AMD EPYC).", "RPBE single point of a molecule in our DFT code, with a search for lower electronic states (1 atoms): 7 s on 8 vCPUs (AMD EPYC).", "HSE06-D3(BJ) single point of a molecule in our DFT code, with a search for lower electronic states (1 atoms): 8 s on 8 vCPUs (AMD EPYC).", "ωB97M-V single point of a molecule in our DFT code, with a search for lower electronic states (1 atoms): 18 s on 8 vCPUs (AMD EPYC)."]}